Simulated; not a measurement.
{"material": "amorphous Sb₃₇Ge₂₃Te₄₀", "nominal_atomic_percent": {"Ge": 23.0, "Sb": 37.0, "Te": 40.0}, "how_its_cells_were_made": "A learned potential (a NEP) cooled 6 melts of about 99 atoms (starting temperature 1200 K) at 0.7 K/ps, under 0.3 GPa, and another, PET-MAD, annealed them. VASP, in r²SCAN+rVV10 without spin, then relaxed each glass's atoms and volume at 0 K. The melts were cooled under a load, which was chosen to bring six trial glasses near their measured densities. So fast a quench leaves more disorder than a real glass has, and the composition may really crystallise or unmix.", "cells": 6, "density": {"method": "The volume that VASP's r²SCAN+rVV10 gave after the learned potential's quench.", "known_error": "It was about 4% under the measured density in 32 chalcogenide glasses and films.", "g_per_cm3": 5.8}, "thermal_conductivity": {"method": "Calculated by the harmonic theory of Allen and Feldman, in r²SCAN+rVV10 without spin, by our plane-wave PAW DFT code. That relaxed each cell's atoms again at its volume, to 0.003 eV/Å, and found its force constants by perturbation theory, at 300 eV and Γ. They were interpolated to 4×4×4 wavevectors. The long-ranged forces of the Born charges are left out in every cell, where the filled and empty levels at that k-point, which may be a defect's, lie within 0.5 eV, and the levels there are smeared by 0.05 eV. A mode's diffusivity sums its couplings to the others by the heat flux, and we gave that sum's delta function a Gaussian's standard deviation of 0.29 to 0.31 meV, which is four spacings of the lower half of the modes. The modes have Bose–Einstein statistics, and the structure is frozen at every temperature. Anharmonicity, the long free paths of sound waves, any electrons' heat and a film's interfaces are left out.", "known_error": "It usually reads low, and it failed its check on changes. For about 35 chalcogenide glasses and films at room temperature, it gave a median of about 0.75 of the measured value, and 0.6 to 1.15 for eight in ten. Most bulk selenides read about 0.7, as did Ge₂Sb₂Te₅, the best-measured film, while one laboratory's films and two Te-rich glasses mostly read high. It followed the changes among bulk Ge–Ga–Se glasses, but among like tellurides it did worse than assuming none. Other temperatures are unchecked, and many such glasses soften or crystallise below 600 K.", "numerical_tests": "In tests on about ten chalcogenide cells, another k-point moved the value at 300 K by up to 4%, and the recommended 500 eV by about 1% at most. Leaving out the Born charges' forces lowered it by 2 to 6%. VASP's force constants, with our own sum, gave 7% more in one cell. Twice the atoms moved GeSe₂'s by −1 ± 3%.", "cautions": ["Some of these results are doubtful; see the notes after them."], "at_300_k_w_per_m_k": 0.161, "its_standard_error_over_the_cells": 0.002, "by_cell_at_300_k_w_per_m_k": {"1": 0.163, "2": 0.165, "3": 0.155, "4": 0.159, "5": 0.155, "6": 0.17}, "thermal_diffusivity_at_300_k_mm2_per_s": 0.129, "by_temperature_w_per_m_k": {"100 K": 0.151, "150 K": 0.157, "200 K": 0.159, "250 K": 0.16, "300 K": 0.161, "400 K": 0.162, "500 K": 0.162, "600 K": 0.162}, "notes_on_the_results": {"cautions": ["In cells 1 and 2, some interpolated modes away from Γ are imaginary, and are left out."]}}, "minimum_thermal_conductivity": {"method": "Cahill and Pohl's formula, for comparison, with the speeds of sound from Voigt's averages of VASP's r²SCAN+rVV10 elastic constants. For those a learned potential proposed how the ions follow a strain.", "known_error": "It reads high. For about 35 chalcogenides, the value at 300 K was a median 1.3 times the measured one, and 1.1 to 2.1 for eight in ten. Such cells' Young's moduli average about 14% under the measured ones, so the speeds are probably a little low.", "longitudinal_and_transverse_speeds_km_per_s": [2.48, 1.34], "at_300_k_w_per_m_k": 0.28, "at_high_temperature_w_per_m_k": 0.28}, "thermodynamics": {"method": "Our harmonic sums over the same r²SCAN+rVV10 modes of our DFT code, at constant volume.", "known_error": "They weren't checked against measurements. They leave out anharmonicity, expansion, the glass transition and the configurational entropy.", "heat_capacity_j_per_g_k": {"100 K": 0.178, "150 K": 0.199, "200 K": 0.208, "250 K": 0.213, "300 K": 0.215, "400 K": 0.218, "500 K": 0.219, "600 K": 0.22}, "vibrational_entropy_at_300_k_j_per_k_and_mole_of_atoms": 47.3, "zero_point_energy_mev_per_atom": 19.6}, "vibrations": {"method": "Our sums over the same harmonic r²SCAN+rVV10 modes and Allen–Feldman diffusivities of our DFT code, with the cells pooled. A participation ratio is 1 where all atoms share a mode's energy equally.", "known_error": "They weren't checked against measurements. In four cells of various glasses, VASP's wavenumbers agreed within about 5 cm⁻¹ (root mean square). So small a cell describes the lowest band poorly, and overstates a localised mode's participation ratio.", "columns": ["per cent of the modes", "their mean diffusivity in mm²/s", "per cent of the conductivity at 300 K", "their mean participation ratio at Γ"], "by_wavenumber_per_cm": {"0 to 20": [2.7, 0.563, 12.1, 0.39], "20 to 40": [10.7, 0.306, 26.2, 0.48], "40 to 60": [15.6, 0.212, 26.2, 0.51], "60 to 80": [15.4, 0.153, 18.6, 0.48], "80 to 100": [9.1, 0.092, 6.5, 0.32], "100 to 120": [6.4, 0.05, 2.5, 0.2], "120 to 140": [8.6, 0.049, 3.2, 0.23], "140 to 160": [11.0, 0.034, 2.9, 0.2], "160 to 180": [7.6, 0.02, 1.1, 0.12], "180 to 200": [4.4, 0.009, 0.3, 0.06], "200 to 220": [4.7, 0.007, 0.2, 0.06], "220 to 240": [2.5, 0.005, 0.1, 0.04], "240 to 260": [1.0, 0.001, 0.0, 0.03], "260 to 280": [0.4, 0.0, 0.0, 0.03], "280 to 300": [0.1, 0.0, 0.0, 0.03]}}, "run_times": ["r²SCAN+rVV10 relaxation, perturbation theory and Allen–Feldman sums in our DFT code, 6 runs (97 to 102 atoms): 1,002 to 3,277 s each on 16 vCPUs (AMD EPYC)."]}